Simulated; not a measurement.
{"formula": "AgInGa2", "space_group": "P2_1/m", "property": "orbital make-up of the electronic states", "method": {"name": "r²SCAN, with Löwdin's projections of the states", "program": "our DFT code", "known_error": "In our tests on 61 crystals, our DFT code and VASP agreed within 0.05 eV on a centre and 1 point on a share nine times in ten, but another choice of orbitals often changes a share by 10 to 60% of itself, and typically moves a centre by 0.1 eV, or by 0.3 for an early metal's d and 0.7 for a metal's p."}, "notes": ["Our DFT code projects the states on free atoms' orbitals, made orthogonal by Löwdin's method, and our own script averages over energy, so counts and shares are approximate.", "A shell's centre is the mean energy of the middle 80% of its filled states, over all its element's atoms, and its marks are the means around their 10% and 90% points. Its count includes its share of the bonds, so a formally empty shell has one too.", "Energies are from the Fermi level, and states are counted down to −12 eV, or −17 for In 5s, In 5p, Ga 4s and Ga 4p. A shell may have gaps between its marks, so its centre is a mean and needn't be a level. Weight in a distant band can pull a mark far out, and the centre too.", "Densities of states are of both spins, and are converged to about 5%, except beside narrow peaks and in dips. Those at the Fermi level are averaged over about 0.1 eV, so beside a steep edge they take in its tail.", "The rest of the states lies in shells that aren't named, such as most elements' outer s, or in no orbital, as between the atoms. Most metals' empty p shells aren't projected on, so their neighbours' counts and shares take in part of that weight.", "These states are calculated without spin–orbit coupling, which would split In 5p."], "structure": {"cell": {"a": 4.215, "b": 8.489, "c": 4.999, "beta": 114.47}, "sites": [["Ag", "2e", 0.195, 0.25, 0.3888], ["In", "2e", 0.8967, 0.25, 0.801], ["Ga", "4f", 0.3564, 0.5293, 0.717]], "relaxed_in": "r²SCAN", "starting_structure": "a calculated one from the Alexandria database"}, "values": {"filled_shells": {"Ag 4d": {"electrons_per_atom": 9.7, "centre_eV": -5.62, "lower_mark_eV": -6.5, "upper_mark_eV": -4.4}, "In 5s": {"electrons_per_atom": 1.3, "centre_eV": -4.95, "lower_mark_eV": -8.8, "upper_mark_eV": -1.1}, "In 5p": {"electrons_per_atom": 1.8, "centre_eV": -3.8, "lower_mark_eV": -8.5, "upper_mark_eV": -0.6}, "Ga 4s": {"electrons_per_atom": 1.3, "centre_eV": -5.8, "lower_mark_eV": -9.3, "upper_mark_eV": -1.4}, "Ga 4p": {"electrons_per_atom": 2.0, "centre_eV": -3.6, "lower_mark_eV": -8.0, "upper_mark_eV": -0.6}}, "states_at_the_fermi_level_per_eV_per_atom": 0.35, "mean_states_per_eV_per_atom_in_ranges_from_the_fermi_level": {"−1.5 to 0 eV": 0.37, "−0.3 to 0 eV": 0.36, "0 to 0.3 eV": 0.33, "0 to 1.5 eV": 0.32}, "shares_at_the_fermi_level_percent": {"Ga 4p": 44, "In 5p": 20, "Ga 4s": 16, "In 5s": 9, "Ag 4d": 5, "the rest": 6}, "states_at_the_fermi_level_per_eV_per_atom_of_its_element": {"Ag 4d": 0.067, "In 5s": 0.13, "In 5p": 0.28, "Ga 4s": 0.11, "Ga 4p": 0.31}}, "ground_state": {"method": "r²SCAN", "program": "our DFT code", "energy_above_hull_meV_per_atom": 106, "magnetic_order": "none"}, "notes_on_the_results": {"notes": ["Within 1.5 eV of the Fermi level the density of states, per eV and atom and averaged over about 0.1 eV, is highest (0.44) at −1.15 eV. Within 1.5 eV of the Fermi level it is lowest (0.31) at +0.75 eV.", "The remaining notes are on the crystal's structure and ground state.", "The crystal's structure is within 0.1 Å of space group Cmcm."]}, "run_times": {"this_property": ["Our DFT code, r²SCAN single point with density of states (8 atoms, 360 k-points, 2,040-point k-mesh for the density of states): 36 s on 16 vCPUs (AMD EPYC)."]}}